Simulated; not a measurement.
{"formula": "MgSiO3", "space_group": "Pnma", "property": "point defect", "of": {"defect": "P on Si's site"}, "method": {"name": "r²SCAN supercell at one k-point, searched from several starting structures in PBEsol, corrected for its size, and set against HSE06's band edges", "program": "VASP 6.6.1, with our DFT code for the band edges and the permittivity, and pydefect 0.10.1 for the correction"}, "notes": ["Charges from +1 to −1 were calculated, in a supercell of 80 atoms whose images lie 9.5 Å apart. There, at one mean-value k-point, away from Γ, VASP relaxed eleven defect structures with PBEsol, and then, with r²SCAN, the best at each charge that the defect held. A relaxation stops, often at its first step in the second functional, once it is predicted to gain under 4 meV more in the first or 8 meV in the second, and that gain is counted. One that runs out of steps may have up to 50 meV left. The size correction (after Kumagai and Oba) uses a static permittivity of 13 to 24 by axis.", "The remaining notes are on the crystal's structure and ground state.", "The measured crystal that matches it was made under high pressure, and may be only metastable at normal pressure.", "A real form can lie above another if it is made at high pressure or temperature. DFT can also misrank two forms, as r²SCAN puts rutile above anatase, and hcp Co above bcc.", "The gap in r²SCAN is typically 20 to 30% too narrow, by our tests."], "caution": "Some of these results are doubtful; see the notes after them.", "structure": {"cell": {"a": 4.933, "b": 6.899, "c": 4.774}, "sites": [["Mg", "4c", 0.0576, 0.25, 0.4849], ["Si", "4a", 0, 0, 0], ["O", "4c", 0.466, 0.25, 0.6034], ["O", "8d", 0.2015, 0.5534, 0.6965]], "relaxed_in": "r²SCAN", "starting_structure": "a measured one from the Crystallography Open Database"}, "values": {"host_band_gap_eV": 7.93, "stable_charges": [1, -1], "transition_levels": [{"charges": "+1/-1", "above_valence_band_eV": 5.64, "below_conduction_band_eV": 2.29}], "formation_energy_with_fermi_level_at_valence_band_top_eV": {"+1": -1.8, "0": 4.2, "-1": 9.47}, "formation_energy_with_fermi_level_in_mid_gap_eV": 2.16, "growth_for_these_energies": {"favours_the_defect": "most", "chemical_potentials_from_elements_at_0_K_eV": {"P": 0.0, "Si": -1.71}, "in_equilibrium_with": ["the phases into which the crystal would decompose, in its place", "elemental P", "solid SiO₂ from the Materials Project", "solid Mg₂SiO₄ from the Materials Project", "solid Mg₃(PO₄)₂ from the Materials Project"]}, "capture_of_a_carrier": {"charge_before": -1, "captures": "hole", "zero_phonon_line_eV": 5.27, "relaxation_energy_eV": 1.68, "mean_phonon_energy_meV": 86, "huang_rhys_factor": 19.5, "classical_barrier_to_nonradiative_capture_eV": 1.92, "emission_peak_if_radiative_eV": 3.59, "emission_width_at_300_K_eV": 0.93}}, "ground_state": {"method": "r²SCAN", "program": "our DFT code", "energy_above_hull_meV_per_atom": 201, "magnetic_order": "none"}, "notes_on_the_results": {"notes": ["Aligned by the mean electrostatic potential, HSE06's valence-band top lies 0.93 eV below r²SCAN's, and its conduction-band bottom 0.14 eV above r²SCAN's, whose gap is 6.87 eV with the supercell's settings. Unless it is said below, a deep level stays put while those edges move, so its depth changes by that edge's shift.", "The level (+1/−1) takes more than one electron at once (negative U), and there the charge 0 lies 0.37 eV higher.", "At a charge of +1, it has 6 O at 1.72 to 1.74 Å, where Si had 6 O at 1.79 Å. At a charge of −1, it has 3 O at 1.66 to 1.76 Å, where Si had 6 O at 1.79 Å (of which 3 O are now 2.25 to 2.29 Å away), and lies 0.3 Å off the site.", "These energies put the crystal 194 meV per atom above its competing phases of other formulas, so it is taken as level with them, which narrows the chemical potentials' range or fixes them.", "At a charge of −1 the defect can capture a hole from the valence-band top, which frees 5.27 eV. The atoms then move, by 1.9 amu^½ Å in mass-weighted distance, and give 1.68 eV to phonons, so the emission peaks at 3.59 eV. Of that relaxation, 0.56 eV is the correction for the cell's size, mostly for the ions' polarisation beyond it. The motion and its forces are only those within the cell. By the forces that set off that motion, the phonons' mean energy is 86 meV, and so the Huang–Rhys factor is 19. That makes the band 0.89 eV wide at half its height in the cold, and 0.93 eV at 300 K. The two states' parabolas cross 1.9 eV up, which is the classical barrier to capture without light. Any error in HSE06's gap passes into these energies. This capture is at the level (0/−1), 5.27 eV above the valence-band top and 2.67 eV below the conduction-band bottom. That isn't among the levels above, since the state at a charge of 0 misses being stable by 0.37 eV where it comes nearest. In that state, with one unpaired electron and 44% of the atoms' spin on one P, it has 3 O at 1.64 to 1.70 Å, where Si had 6 O at 1.79 Å (of which 3 O are now 2.09 Å away). Stiff modes rule the phonons' mean energy, so the Huang–Rhys factor is a lower bound. The hole is taken from its band's edge, though by this method it first traps itself in this crystal, by 0.83 eV, which would lower the zero-phonon line by as much. In our tests in GaN, this method's emission peaks were 0.15 to 0.9 eV too low.", "O₂ is taken as no richer than at 1000 K and 1 bar, and all else is at 0 K. With the Fermi level less than 1.80 eV above the valence-band top its energy is below zero, so it would form until it had pushed the Fermi level back. No growth is in equilibrium with so unstable a crystal. Its own atoms' chemical potentials are on average 0.19 eV higher than those that are used, and one element's may be many times that, which would shift the formation energies, but not the levels.", "Only the nearest neighbours are listed, so longer bonds may be left out. HSE06 often makes so wide a gap too narrow, by a few tenths of an eV or, in the widest, by over 2 eV, so levels may lie further from one edge or both than is given, and one just inside the true gap may be missed. The edges' error also passes into the formation energies of charged states, and of those with a shallow or localised carrier.", "The remaining notes are on the crystal's structure and ground state.", "The crystal lies 201 meV per atom above another structure of this formula, a measured one (COD 1548551) in space group P2_1/c."], "on_the_method": {"known_error": "Twenty donors' levels were 0.15 eV from measured ones on average, but the seven deeper than 0.1 eV were 0.4 off and the worst 1.4; formation energies were 0.5 eV off for Schottky and Frenkel pairs, nearly all in halides, and a like calculation of neutral oxygen vacancies was 0.8 eV off."}}, "run_times": {"this_property": ["Our DFT code, r²SCAN single point (20 atoms, 72 k-points): 11 s on 4 vCPUs (Intel Xeon).", "Our DFT code, HSE06 single point with band energies (20 atoms, 32 k-points, bands at 1 k-point): 34 s on 16 vCPUs (Intel Xeon).", "Our DFT code, r²SCAN single point with band energies (20 atoms, 108 k-points, bands at 4 k-points): 12 s on 4 vCPUs (Intel Xeon).", "Our DFT code, r²SCAN DFPT Γ-point phonons, permittivity and Born charges with their ground state (20 atoms, 72 k-points, further k-points of its own for the field's response): 28 s on 16 vCPUs (AMD EPYC).", "pydefect, finite-size charge corrections, 11 runs: 2 to 4 s each on 4 vCPUs, summing to 24 s.", "Its runs, timed or not, include those on the perfect crystal, and any on an element, but not those behind its hull of competing phases."]}}